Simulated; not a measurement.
{"formula": "CaMnB2O5", "space_group": "P2_1/c", "property": "relaxed structure and formation energy", "method": {"name": "r²SCAN+U (U = 1.7 eV on Mn)", "program": "dft", "known_error": "On oxides and halides with a U in our tests, it missed measured formation enthalpies by 0.03 eV per atom and volumes by 1% on average. Its competing phases and elements may have used any of our builds. Put on one zero, their energies agreed within 0.13 meV per atom in nine of ten, but about one magnetic run in fifty ended in another state."}, "notes": ["A learned potential took the relaxation's first steps, and DFT finished it. No distortion of lower symmetry was looked for, except any that an order of spins or orbitals brings, so the crystal may be unstable against one.", "The hull is built from a list of measured and predicted phases of these elements, in the same method. Most of those were relaxed by a learned potential and then loosely by DFT, which in a few left the potential's cell as it was.", "The energies of the metals with a U, and of O₂, F₂ and Cl₂, each have a shift that is fitted to measured formation enthalpies.", "A label such as Ca1 counts that element's sites, in the structure's order.", "The formation energy is relative to fcc Ca, Mn's fitted energy, α-rhombohedral B and O₂'s fitted energy.", "Our list of phases has no other structure of this formula, so none was compared.", "In our tests on oxides of divalent Mn or Ni, the gap in r²SCAN with a U was mostly too narrow, by up to 1.8 eV.", "r²SCAN+U can choose the wrong magnetic order, or give one to a crystal that really has none."], "values": {"formation_energy_eV_per_atom": -2.794, "energy_above_hull_meV_per_atom": 0, "band_gap_eV": 3.96, "gap_is_direct": true, "least_direct_gap_eV": 3.96, "density_g_per_cm3": 3.34, "volume_Å3_per_atom": 10.87, "magnetic_order": "antiferromagnetic", "kind_of_order_is_decided_in_this_method": true, "net_moment_μB_per_formula_unit": 0.0, "dimensions_of_bonding": 3, "is_polar": false, "nearest_neighbours_Å": {"B–O": 1.35, "Mn–O": 2.14, "Ca–O": 2.34}, "neighbours": {"Ca1": "7 O at 2.34 to 2.63 Å [1 more O at 3.27 Å]", "Ca2": "8 O (7 at 2.36 to 2.57 and 1 at 2.90 Å) [1 more O at 3.27 Å]", "Mn1 and Mn2": "6 O at 2.14 to 2.23 Å [MnO₆ octahedron, angles 78 to 103°]", "B1, B2, B3 and B4": "3 O at 1.35 to 1.42 Å", "O1 and O10": "2 B at 1.41 to 1.42 Å (121 to 123° apart) and 1 Ca at 2.51 to 2.57 Å", "O2, O3, O8 and O9": "1 B at 1.35 to 1.36 Å, 1 Mn at 2.15 to 2.17 Å and 2 Ca at 2.34 to 2.54 Å", "O4, O5 and O6": "1 B at 1.36 to 1.37 Å, 2 Mn at 2.14 to 2.23 Å and 1 Ca at 2.43 to 2.57 Å", "O7": "1 B at 1.36 Å, 2 Mn at 2.18 and 2.23 Å and 2 Ca at 2.63 and 2.90 Å"}, "shortest_distances_of_other_pairs_Å": {"Ca–B": 2.82, "Ca–Mn": 3.29, "Ca–Ca": 3.63, "Mn–Mn": 3.95}, "lowest_mixture_of_other_formulas": [{"formula": "Mn3(BO3)2", "space_group": "Pnnm", "share_of_atoms": 0.407, "formation_energy_eV_per_atom": -2.359}, {"formula": "Ca2B2O5", "space_group": "P2_12_12_1", "share_of_atoms": 0.333, "formation_energy_eV_per_atom": -3.148, "structure_is_from": "the Materials Project"}, {"formula": "CaB2O4", "space_group": "Pccn", "share_of_atoms": 0.259, "formation_energy_eV_per_atom": -3.019, "structure_is_from": "the Materials Project"}], "energy_above_that_mixture_meV_per_atom": -1}, "measured": ["Measured: volume 10.90 Å³/atom (diffraction)."], "structure": {"cell": {"a": 12.429, "b": 11.401, "c": 5.655, "beta": 102.37}, "sites": [["Ca", "4e", 0.0881, 0.1274, 0.1491], ["Ca", "4e", 0.4066, 0.6178, 0.3753], ["Mn", "4e", 0.2372, 0.6284, 0.7493], ["Mn", "4e", 0.2648, 0.129, 0.7538], ["B", "4e", 0.0104, 0.6193, 0.8506], ["B", "4e", 0.1715, 0.6234, 0.1995], ["B", "4e", 0.3296, 0.1145, 0.2907], ["B", "4e", 0.4918, 0.1254, 0.6285], ["O", "4e", 0.0565, 0.6264, 0.1024], ["O", "4e", 0.0658, 0.5752, 0.6889], ["O", "4e", 0.092, 0.1658, 0.724], ["O", "4e", 0.2138, 0.6952, 0.3879], ["O", "4e", 0.2391, 0.5522, 0.1032], ["O", "4e", 0.2677, 0.19, 0.3935], ["O", "4e", 0.2802, 0.0434, 0.1049], ["O", "4e", 0.408, 0.6774, 0.8095], ["O", "4e", 0.438, 0.0874, 0.7997], ["O", "4e", 0.4445, 0.1117, 0.3778]], "relaxed_in": "r²SCAN+U (U = 1.7 eV on Mn)", "before_relaxation": {"source": "a calculated one from the Materials Project", "space_group": "P2_1/c", "cell": {"a": 12.537, "b": 11.552, "c": 5.736, "beta": 102.57}, "sites": [["Ca", "4e", 0.0869, 0.128, 0.1465], ["Ca", "4e", 0.4084, 0.6192, 0.3737], ["Mn", "4e", 0.2378, 0.6278, 0.7496], ["Mn", "4e", 0.264, 0.1282, 0.755], ["B", "4e", 0.0113, 0.6192, 0.8522], ["B", "4e", 0.1727, 0.6243, 0.2], ["B", "4e", 0.3279, 0.1156, 0.2934], ["B", "4e", 0.4908, 0.125, 0.6298], ["O", "4e", 0.0577, 0.6275, 0.1023], ["O", "4e", 0.0662, 0.5742, 0.6919], ["O", "4e", 0.0908, 0.1658, 0.723], ["O", "4e", 0.2148, 0.695, 0.3889], ["O", "4e", 0.2407, 0.5537, 0.1054], ["O", "4e", 0.2662, 0.1904, 0.396], ["O", "4e", 0.2783, 0.0458, 0.1072], ["O", "4e", 0.409, 0.6768, 0.8084], ["O", "4e", 0.4378, 0.0867, 0.8005], ["O", "4e", 0.4428, 0.1123, 0.3808]]}}, "notes_on_the_results": {"notes": ["Through its 7 O, Ca1 shares edges with 1 Ca, 3 Mn and 2 B, and corners with 3 Ca, 2 Mn and 4 B. Through its 8 O, Ca2 shares faces with 2 Mn, edges with 1 Ca, 1 Mn and 2 B, and corners with 3 Ca, 2 Mn and 5 B. Through its 6 O, each Mn shares a face with 1 Ca, edges with 2 Ca, and corners with 2 Ca, 4 Mn (Mn–O–Mn 130 to 138°) and 6 B. Through their 3 O, B1 and B4 each share an edge with 1 Ca, and corners with 3 Ca, 2 Mn and 1 B (B–O–B 121 to 123°). Through its 3 O, B2 shares an edge with 1 Ca, and corners with 1 Ca, 4 Mn and 1 B (B–O–B 123°). Through its 3 O, B3 shares an edge with 1 Ca, and corners with 2 Ca, 4 Mn and 1 B (B–O–B 121°).", "The relaxed crystal is itself among the listed phases, one from the Materials Project, and the Materials Project or the COD lists a sample in its space group.", "Occupations of the d shells' natural orbitals, out of 1 for each spin, with U = 1.7 eV on Mn: Mn1, majority 1.00 × 3, 0.99 × 2 and minority 0.09, 0.08, 0.03 × 2, 0.02; Mn2, majority 1.00 × 3, 0.99 × 2 and minority 0.09, 0.08, 0.03 × 2, 0.02.", "The band gap is direct, at Γ. The valence bands are as high at the zone-boundary point k = (0.5, 0, 0), to within 0.01 eV. Here k is in the reciprocal axes of the conventional cell."]}, "run_times": {"relaxation_and_ground_state": ["The learned potential PET-OMat, first guess at the structure, which DFT may not use (72 atoms): 11 s on 4 vCPUs (Intel Xeon).", "r²SCAN+U single point (72 atoms, 16 k-points, spin-polarised): 4 s on one H100 GPU.", "r²SCAN+U single point, 59 runs (spin-polarised): from 25 s (72 atoms, 16 k-points, light settings) to 80 s (72 atoms, 48 k-points) on 16 vCPUs, summing to 41 min.", "r²SCAN+U relaxation (72 atoms, 16 k-points, spin-polarised, 5 steps): 38 s on 16 vCPUs (AMD EPYC).", "r²SCAN+U single point with band energies (72 atoms, 48 k-points, bands at 91 k-points, spin-polarised): 4.7 min on 16 vCPUs (AMD EPYC).", "r²SCAN+U single point with band energies (72 atoms, 48 k-points, bands at 33 k-points, spin-polarised): 6 s on one H100 GPU.", "Together these used 12 vCPU-hours and 10 s of an H100."]}}